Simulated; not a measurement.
{"formula": "Tl2CS3", "space_group": "C2/c", "property": "effective masses", "method": {"name": "r²SCAN+rVV10 without spin–orbit coupling or phonons, as the bare bands' conductivity masses, averaged over each edge's carriers at 300 K", "program": "The DFT code and BoltzTraP2 26.3.1", "known_error": "In our tests against HSE06 with spin–orbit coupling, r²SCAN's mean masses were 8% off for the electrons of 12 semiconductors and 13% off for the holes of nine, which were mostly too light."}, "notes": ["A carrier's mass is the harmonic mean over directions.", "The distance to the next band is the least at one k-point, among the states within 0.1 eV of the edge.", "Spin–orbit coupling on its heavy atoms can change the masses markedly.", "Coordinates of k are in the reciprocal axes of the conventional cell.", "The remaining notes are on the crystal's structure and ground state.", "The gap in r²SCAN+rVV10 is typically 20 to 30% too narrow, by our tests."], "structure": {"cell": {"a": 11.365, "b": 6.227, "c": 9.114, "beta": 118.24}, "sites": [["Tl", "8f", 0.1614, 0.1761, 0.13], ["C", "4e", 0, 0.5456, 0.25], ["S", "4e", 0, 0.8219, 0.25], ["S", "8f", 0.1127, 0.4064, 0.4213]], "relaxed_in": "r²SCAN+rVV10", "starting_structure": "a calculated one from the Materials Project"}, "values": {"electron_mass_mₑ": 0.79, "electron_masses_by_direction_mₑ": {"at 5° from the normal to the bc plane": 0.64, "along b": 0.74, "at 5° from c": 1.1}, "electron_density_of_states_mass_mₑ": 1.9, "effective_density_of_conduction_states_at_300_K_per_cm3": 6.8e+19, "conduction_bottom_at": "near k = (0.46, 0.25, −0.51)", "distance_to_the_next_conduction_band_eV": 0.35, "hole_mass_mₑ": 1.4, "hole_masses_by_direction_mₑ": {"at 17° from the normal to the ab plane": 1.1, "along b": 1.2, "at 17° from a": 2.2}, "hole_density_of_states_mass_mₑ": 4.0, "effective_density_of_valence_states_at_300_K_per_cm3": 2e+20, "valence_top_at": "near k = (0.22, 0.46, 0.21)", "distance_to_the_next_valence_band_eV": 0.0}, "ground_state": {"method": "r²SCAN+rVV10", "program": "dft", "energy_above_hull_meV_per_atom": 90, "magnetic_order": "none"}, "run_times": {"this_property": ["r²SCAN+rVV10 single point with band energies, 6 runs (12 atoms, 32 k-points): from 7 s (bands at 60 k-points) to 18 s (bands at 320 k-points) on 16 vCPUs (AMD EPYC), summing to 73 s.", "r²SCAN+rVV10 single point with band energies (12 atoms, 32 k-points, bands at 2 k-points): 8 s on 4 vCPUs (AMD EPYC).", "BoltzTraP2, band interpolation and Boltzmann transport (12 atoms, 6 bands, 626 irreducible k-points): 27 s on 4 vCPUs (AMD EPYC).", "Together these used 22 vCPU-minutes."]}}